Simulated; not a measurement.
{"formula": "Cs2LiMn(CN)6", "space_group": "Fm-3m", "property": "lattice thermal conductivity", "of": {"temperature_K": 600}, "method": {"name": "the phonons' Boltzmann equation by relaxation times, with three-phonon and isotope scattering but none by spins, and wave-like tunnelling between branches, on forces from r²SCAN", "program": "The DFT code and phono3py 4.13, with our own scripts for the force constants", "known_error": "In our tests near 300 K, some in PBEsol, crystals that were too anharmonic for this method or had imaginary modes came out at 0.3 to 4 times the measured value."}, "notes": ["The remaining notes are on the crystal's structure and ground state.", "r²SCAN can choose the wrong magnetic order, or give one to a crystal that really has none."], "caution": "Some of these results are doubtful; see the notes after them.", "structure": {"cell": {"a": 10.624}, "sites": [["Cs", "8c", 0.25, 0.25, 0.25], ["Li", "4a", 0, 0, 0], ["Mn", "4b", 0.5, 0.5, 0.5], ["C", "24e", 0.3154, 0, 0], ["N", "24e", 0.2058, 0, 0]], "relaxed_in": "r²SCAN", "starting_structure": "a measured one from the Crystallography Open Database"}, "values": {"conductivity_W_per_m_K": null}, "ground_state": {"method": "r²SCAN", "program": "dft", "energy_above_hull_meV_per_atom": 164, "magnetic_order": "antiferromagnetic"}, "notes_on_the_results": {"notes": ["The conductivity isn't settled, since the fitted force constants give imaginary phonons, among them one of 39i cm⁻¹ at Γ, with 75% of its kinetic energy on N and 25% on C, so the crystal may be unstable at 0 K in this method, though the error from the fit or the k-points can be as large in a soft mode.", "With the imaginary modes simply left out, phono3py gives 0.68 W/(m K) at 600 K, as a mean over directions. That is by relaxation times and tunnelling, and without four-phonon scattering. It may be far off, and counts as no value. In our test in DFT, five real crystals with modes of up to 110i cm⁻¹ came out at 0.3 to 1.9 times their measured conductivities.", "The forces are those of the antiferromagnetic state that was calculated, at 0 K. Its spins then have less symmetry than the crystal, so the fit averages the force constants over their domains, and misses the harmonic forces by 5.1%. Heat that the spins carry is left out, and so is their scattering of phonons. That scattering would lower the lattice's part, above all where the spins are disordered. In our test at 300 K, MnF₂, MnO and MnTe, and NiO and Fe₂O₃ with a U, came out at 0.7 to 1.4 times their measured conductivities, but Cr₂O₃ at 3.4 times.", "Its harmonic spectrum, by frozen waves, isn't settled, since shifts of the atoms by about 0.003 Å changed the energy or the moments by more than harmonic forces allow. So its stability isn't known, and the same may have spoilt the numbers here.", "The remaining notes are on the crystal's structure and ground state.", "In its magnetic order, a distortion strains the crystal by up to 0.2% and shifts atoms by up to 0.02 Å, which is averaged out in the structure that is given.", "Without a U, the gap in r²SCAN of a compound with moments on an open d shell can be several times too narrow."]}, "run_times": {"this_property": ["Drawing of randomly displaced supercells: 1 s on 4 vCPUs (Intel Xeon).", "r²SCAN single point, 24 runs (spin-polarised): from 49 s (96 atoms, 4 k-points) to 5.6 min (160 atoms, 2×2×2 k-mesh) on 16 vCPUs (AMD EPYC), summing to 60 min.", "PBEsol+U single point, 2 runs (32 atoms, 3×3×3 k-mesh, spin-polarised): 14 to 41 s each on 4 vCPUs (AMD EPYC).", "PBEsol+U single point, 3 runs (32 atoms, spin-polarised): from 12 s (18 k-points) to 43 s (72 k-points) on 16 vCPUs (AMD EPYC), summing to 76 s.", "PBEsol+U search for the lowest filling of the orbitals, 2 runs (32 atoms, 4 k-points, spin-polarised, light settings): 4.2 to 4.9 min each on 4 vCPUs (AMD EPYC).", "PBEsol+U relaxation, 2 runs (32 atoms, spin-polarised): 29 s (18 k-points, 8 steps) and 76 s (3×3×3 k-mesh, 10 steps) on 16 vCPUs (AMD EPYC).", "PBEsol+U single point with band energies, 2 runs (32 atoms, 72 k-points, spin-polarised): 28 s (bands at 14 k-points) and 45 s (bands at 80 k-points) on 16 vCPUs (AMD EPYC).", "PBEsol+U DFPT permittivity and Born charges with their ground state (32 atoms, 24 k-points, further k-points of its own for the field's response, spin-polarised): 4.4 min on 16 vCPUs (AMD EPYC).", "phono3py, harmonic phonons, after a fit of force constants to given forces (16 atoms, 343 q-points): 13 s on 16 vCPUs (AMD EPYC).", "phono3py, phonon Boltzmann transport by relaxation times with three-phonon scattering, after a fit of force constants to given forces (16 atoms, 343 q-points): 18 s on 16 vCPUs (AMD EPYC).", "Together these used 19 vCPU-hours."]}}